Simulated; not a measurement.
{"formula": "NiSeO4", "space_group": "C2/c", "property": "electric field gradients and quadrupole couplings", "method": {"name": "r²SCAN+U (U = 2.4 eV on Ni)", "program": "our DFT code", "known_error": "In our tests on 74 crystals, none a known magnet or with a U, 83 quadrupole couplings lay typically 10% from the measured ones, but small ones can be far off, and in four salts with nearly degenerate d orbitals Fe's Mössbauer splittings were mostly 1.6 to 3 times too large."}, "notes": ["The gradients are for atoms at rest. Vzz is the tensor's principal value of largest size. A coupling is the size of eQVzz/h, for the isotope's tabulated quadrupole moment Q (Stone, IAEA, INDC(NDS)-0833, 2021). A site's number counts its element's sites in the structure's order.", "The gradient at Ni is less sure than the known error says. In our repeats of gradients over 0.3 × 10²¹ V/m² that passed our other checks, our DFT code's and VASP's sizes differed by over a quarter at 17 of 48 sites of Ni and 12 of 44 of Ir, against 4% of all others.", "The gradients are those of the magnetic state, whose order, uneven filling of the orbitals or slight distortion can give a site a gradient or an asymmetry that the structure's symmetry forbids. Where it makes a site's atoms differ, the largest is given. An NQR line leaves out the hyperfine field of that order, which would split it.", "The remaining notes are on the crystal's structure and ground state.", "In our tests on oxides of divalent Mn or Ni, the gap in r²SCAN with a U was mostly too narrow, by up to 1.8 eV.", "r²SCAN+U can choose the wrong magnetic order, or give one to a crystal that really has none."], "caution": "The crystal's structure or ground state is in some doubt; see the notes after the results.", "structure": {"cell": {"a": 8.022, "b": 5.634, "c": 7.42, "beta": 96.61}, "sites": [["Ni", "4c", 0.25, 0.25, 0], ["Se", "4e", 0, 0.0965, 0.25], ["O", "8f", 0.0176, 0.2597, 0.0689], ["O", "8f", 0.1766, 0.0581, 0.7793]], "relaxed_in": "r²SCAN+U (U = 2.4 eV on Ni)", "starting_structure": "a calculated one from the Alexandria database"}, "values": {"sites": {"Ni": {"Vzz_1e21_V_per_m2": 18.5, "asymmetry": 0.06, "isotope": "61Ni", "quadrupole_coupling_size_MHz": 72.6, "highest_NQR_line_MHz": 36.3}, "Se": {"Vzz_1e21_V_per_m2": -1.57, "asymmetry": 0.67}, "O1": {"Vzz_1e21_V_per_m2": 17.0, "asymmetry": 0.31, "Vzz_axis": "towards a neighbouring Se", "isotope": "17O", "quadrupole_coupling_size_MHz": 10.5, "highest_NQR_line_MHz": 3.1}, "O2": {"Vzz_1e21_V_per_m2": 17.2, "asymmetry": 0.3, "Vzz_axis": "towards a neighbouring Se", "isotope": "17O", "quadrupole_coupling_size_MHz": 10.6, "highest_NQR_line_MHz": 3.14}}}, "ground_state": {"method": "r²SCAN+U", "program": "our DFT code", "energy_above_hull_meV_per_atom": 124, "magnetic_order": "antiferromagnetic"}, "notes_on_the_results": {"notes": ["By Löwdin's projections, O1's p orbital along the axis of Vzz holds 1.38 electrons, and the two across it 1.81 each on average; O2's p orbital along the axis of Vzz holds 1.38 electrons, and the two across it 1.82 each on average. These counts move charge from anions to cations, so they compare only between sites with like neighbours, and to about 0.03 electron. In our tests such counts followed large changes of a gradient, but not always those of about 10%.", "The remaining notes are on the crystal's structure and ground state.", "The crystal lies 124 meV per atom above another structure of this formula, a measured one (COD 1537319) in space group Cmcm.", "The electrons with a U may settle in several states, and this is the lowest that a search found in this cell."]}, "run_times": {"this_property": ["Our DFT code, r²SCAN+U single point with electric field gradients (12 atoms, 256 k-points, spin-polarised): 36 s on 16 vCPUs (AMD EPYC).", "Our DFT code, r²SCAN+U single point (12 atoms, 256 k-points, spin-polarised): 40 s on 16 vCPUs (AMD EPYC).", "Together these used 20 vCPU-minutes."]}}